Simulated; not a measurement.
{"material": "amorphous Fe₅₅Co₃₄Ta₁₁", "nominal_atomic_percent": {"Co": 34.0, "Fe": 55.0, "Ta": 11.0}, "how_its_cells_were_made": "The learned potential PET-OMat-S 1.0 cooled 4 melts of about 100 atoms (starting temperature 1700 to 1900 K) at 14 to 130 K/ps, with its pressure corrected to DFT's, to 45% of their starting temperature, and then to 300 K in a few ps. VASP, in r²SCAN at one k-point, with collinear spin from a ferromagnetic start, then relaxed each glass's atoms and volume at 0 K. So fast a quench leaves more disorder than a real glass has, and the composition may really crystallise or unmix.", "cell": "Number 1 of 4. One cell's values scatter about the glass's.", "atoms_in_the_cell": {"Co": 33, "Fe": 54, "Ta": 11}, "structure": {"method": "A learned potential's quench, relaxed in r²SCAN by VASP.", "cubic_cell_side_angstrom": 10.651, "positions_angstrom": {"Co": [[2.38, 4.86, 5.09], [3.53, 8.72, 9.88], [3.51, 9.39, 2.1], [3.73, 1.3, 1.89], [4.8, 3.6, 1.4], [3.04, 3.34, 3.42], [3.47, 0.16, 6.47], [7.44, 1.59, 3.61], [3.82, 4.69, 10.0], [9.17, 3.39, 4.29], [0.34, 6.92, 4.0], [7.46, 7.11, 0.9], [1.34, 8.46, 2.19], [0.64, 6.61, 8.14], [8.6, 8.13, 4.52], [6.95, 4.9, 0.63], [9.14, 5.21, 2.04], [0.05, 5.29, 6.04], [4.21, 2.32, 7.88], [5.95, 3.44, 9.71], [7.51, 4.94, 8.74], [6.85, 3.49, 4.94], [6.85, 8.55, 2.89], [7.04, 6.2, 3.13], [4.61, 3.81, 5.85], [8.6, 3.98, 6.62], [0.05, 1.94, 10.35], [4.99, 4.88, 7.97], [9.69, 0.83, 4.39], [4.8, 10.53, 0.31], [5.77, 9.11, 9.06], [1.66, 0.06, 2.86], [1.05, 2.0, 3.91]], "Fe": [[1.56, 5.61, 10.0], [1.94, 6.9, 6.28], [1.22, 0.17, 5.61], [2.18, 0.15, 0.04], [7.23, 3.89, 2.7], [4.22, 6.35, 5.91], [8.7, 0.72, 0.11], [8.42, 10.3, 2.45], [3.23, 6.81, 8.55], [3.11, 7.02, 0.83], [10.45, 7.98, 6.07], [5.92, 0.01, 7.23], [5.03, 5.88, 1.64], [10.6, 10.46, 9.35], [5.07, 9.45, 4.95], [3.87, 0.06, 8.74], [7.04, 9.71, 0.45], [9.82, 8.39, 8.41], [5.46, 6.39, 9.93], [8.8, 5.72, 4.66], [1.63, 9.21, 7.68], [0.03, 10.38, 1.31], [1.63, 2.28, 1.56], [9.53, 6.22, 10.23], [8.87, 6.28, 7.39], [9.31, 7.75, 2.29], [6.35, 7.38, 5.12], [9.85, 10.5, 6.8], [5.29, 8.27, 0.94], [10.5, 9.42, 3.88], [6.48, 2.95, 7.38], [4.94, 5.02, 3.88], [4.67, 7.66, 3.31], [0.13, 4.14, 0.68], [2.8, 2.34, 5.73], [8.08, 1.63, 5.95], [3.53, 0.63, 4.12], [8.11, 10.13, 8.8], [5.2, 2.47, 3.4], [8.53, 3.41, 10.56], [7.4, 10.23, 4.8], [5.46, 1.41, 5.45], [4.12, 8.61, 7.13], [2.66, 6.38, 3.29], [5.94, 7.02, 7.67], [0.66, 6.36, 1.55], [6.64, 5.32, 6.23], [2.57, 4.61, 1.42], [4.06, 2.06, 10.29], [5.63, 10.52, 2.77], [7.63, 7.64, 9.34], [6.32, 1.07, 9.35], [2.0, 3.18, 9.93], [9.26, 8.83, 0.13]], "Ta": [[0.13, 2.73, 6.1], [7.67, 8.7, 6.85], [1.09, 8.2, 10.24], [9.55, 2.21, 2.11], [10.38, 4.16, 8.62], [2.4, 4.36, 7.52], [1.55, 1.43, 8.11], [2.48, 8.77, 4.71], [0.62, 4.4, 3.35], [8.92, 1.83, 8.38], [6.6, 1.79, 1.14]]}}, "density": {"method": "The volume that VASP's r²SCAN gave after the learned potential's quench.", "known_error": "Against 31 measured amorphous metals it was 3% high on average, and its root-mean-square error in a change was 9%.", "g_per_cm3": 9.55}}